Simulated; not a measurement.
{"formula": "LaIn3Se6", "space_group": "P2_1/m", "property": "band gap under pressure", "method": {"name": "r²SCAN+rVV10, from cells of slightly less and more volume with the shape and atoms relaxed, at 0 K", "program": "dft", "known_error": "In our tests of r²SCAN on nine mostly stiff crystals without moments, the gap's dE/d ln V was on average 1.0 eV from the measured one and its dE/dP 7 meV per GPa, though a soft crystal's error per GPa can be many times that."}, "caution": "The crystal's structure or ground state is in some doubt; see the notes after the results.", "values": {"gap_slope_with_pressure_meV_per_GPa": 70.1, "gap_slope_with_log_volume_eV": -4.14, "least_direct_gap_slope_with_log_volume_eV": -4.02, "hydrostatic_bulk_modulus_GPa": 59.0}, "structure": {"cell": {"a": 11.528, "b": 4.077, "c": 11.838, "beta": 113.28}, "sites": [["La", "2e", 0.2107, 0.25, 0.0582], ["In", "2e", 0.3319, 0.25, 0.4503], ["In", "2e", 0.6019, 0.25, 0.1712], ["In", "2e", 0.9771, 0.25, 0.704], ["Se", "2e", 0.1024, 0.25, 0.4552], ["Se", "2e", 0.2362, 0.25, 0.7928], ["Se", "2e", 0.5569, 0.25, 0.3909], ["Se", "2e", 0.5812, 0.25, 0.926], ["Se", "2e", 0.754, 0.25, 0.7324], ["Se", "2e", 0.9656, 0.25, 0.1065]], "relaxed_in": "r²SCAN+rVV10", "starting_structure": "a calculated one from the Alexandria database"}, "ground_state": {"method": "r²SCAN+rVV10", "program": "dft", "energy_above_hull_meV_per_atom": 24, "band_gap_eV": 0.71, "magnetic_order": "none"}, "notes_on_the_results": {"notes": ["With 2% less and more volume (steps of 0.02 in ln V), and the shape and atoms relaxed, the pressure changes by +1.25 and −1.11 GPa, which is a bulk modulus of 59.0 GPa. Each 1% of volume changes a by 0.21%, b by 0.29% and c by 0.46%, and the angles too.", "The r²SCAN+rVV10 gap changes by +85 meV when squeezed and by −81 meV when stretched, so dE/d ln V is −4.14 eV and dE/dP is 70.1 meV per GPa.", "The least direct gap changes by +83 meV when squeezed and by −78 meV when stretched, so its dE/d ln V is −4.02 eV and its dE/dP is 68.2 meV per GPa.", "The remaining notes are on the crystal's structure and ground state.", "At its size, the gap in r²SCAN+rVV10 is typically 20 to 40% too narrow, by our tests, and can be under half the real one."]}, "run_times": {"this_property": ["r²SCAN+rVV10 relaxation in a fixed cell, 9 runs (20 atoms, 84 k-points): from 32 s (4 steps) to 75 s (5 steps) on 16 vCPUs (Intel Xeon), summing to 7.8 min.", "r²SCAN+rVV10 single point with band energies, 3 runs (20 atoms, 48 k-points, bands at 38 k-points): 23 to 26 s each on 16 vCPUs (Intel Xeon), summing to 74 s.", "Together these used 2.4 vCPU-hours."]}}